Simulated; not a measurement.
{"formula": "Ti3Pd4As4", "space_group": "I-42m", "property": "band gap under pressure", "method": {"name": "r²SCAN, from cells of slightly less and more volume with the shape and atoms relaxed, at 0 K", "program": "dft", "known_error": "In our tests of r²SCAN on nine mostly stiff crystals without moments, the gap's dE/d ln V was on average 1.0 eV from the measured one and its dE/dP 7 meV per GPa, though a soft crystal's error per GPa can be many times that."}, "caution": "Some of these results are doubtful; see the notes after them.", "structure": {"cell": {"a": 5.939, "c": 11.548}, "sites": [["Ti", "2a", 0, 0, 0], ["Ti", "4d", 0, 0.5, 0.25], ["Pd", "8i", 0.2437, 0.2437, 0.1282], ["As", "4c", 0, 0.5, 0], ["As", "4e", 0, 0, 0.256]], "relaxed_in": "r²SCAN", "starting_structure": "a calculated one from the Open Quantum Materials Database"}, "values": {"gap_slope_with_pressure_meV_per_GPa": -3.6, "gap_slope_with_log_volume_eV": 0.46, "least_direct_gap_slope_with_log_volume_eV": 0.14, "hydrostatic_bulk_modulus_GPa": 127}, "ground_state": {"method": "r²SCAN", "program": "dft", "energy_above_hull_meV_per_atom": 80, "band_gap_eV": 0.8, "magnetic_order": "none"}, "notes_on_the_results": {"notes": ["With 2% less and more volume (steps of 0.02 in ln V), and the shape and atoms relaxed, the pressure changes by +2.67 and −2.43 GPa, which is a bulk modulus of 127 GPa. Each 1% of volume changes a by 0.33% and c by 0.34%.", "The r²SCAN gap changes by −10 meV when squeezed and by +8 meV when stretched, so dE/d ln V is 0.46 eV and dE/dP is −3.6 meV per GPa.", "The least direct gap changes by −4 meV when squeezed and by +2 meV when stretched, so its dE/d ln V is 0.14 eV and its dE/dP is −1.1 meV per GPa.", "A slope of under 1 eV in the volume is within the method's error, so even its sign is unsure.", "The remaining notes are on the crystal's structure and ground state.", "Another structure of this formula, one from OQMD in space group Pm, lies 78 meV per atom below the crystal.", "At its size, the gap in r²SCAN is typically 20 to 40% too narrow, by our tests, and can be under half the real one."]}, "run_times": {"this_property": ["r²SCAN relaxation in a fixed cell, 5 runs (11 atoms, 200 k-points): from 7 s (1 step) to 17 s (4 steps) on 16 vCPUs (Intel Xeon), summing to 65 s.", "r²SCAN single point with band energies, 3 runs (11 atoms, 147 k-points, bands at 37 k-points): 33 to 34 s each on 4 vCPUs (Intel Xeon), summing to 1.7 min.", "Together these used 24 vCPU-minutes."]}}